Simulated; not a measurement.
{"formula": "ScNiB2", "space_group": "Pnma", "property": "optical response and colour of a metal", "method": {"name": "r²SCAN", "program": "dft", "known_error": "In our tests on 21 metals, its reflectance near 633 nm missed the measured one by 4 percentage points in the median, but by 19 to 28 in copper, TiN and AuAl₂, and in an earlier test by 38 in VN."}, "notes": ["The spectrum is that of independent particles, without local fields or spin–orbit coupling. The free electrons' damping isn't calculated, but taken as 0.1 eV. The transitions between bands are smeared by 0.1 eV, and their lifetimes, which would smooth peaks and dips, are left out.", "A reflectance is a flat surface's at normal incidence, and the colour is that of its mirror reflection in daylight. They and ε are means over polarisations. The film is free-standing and has that mean ε, and the sunlight is AM1.5G. The sphere is far smaller than the wavelength, and a value for a range is a mean over photon energy.", "The lowest plasmon is taken as the first energy at which ε₁ rises through zero with an ε₂ under 2, or under 5 if that zero is sharp. The strongest peak of energy loss can lie far higher. Over 8 eV ε₁ often grazes zero, so the plasmon can be many eV wide, and another zero could have counted. Its energy hasn't been tested against measurement."], "structure": {"cell": {"a": 5.564, "b": 3.362, "c": 8.807}, "sites": [["Sc", "4c", 0.1307, 0.25, 0.1336], ["Ni", "4c", 0.1226, 0.25, 0.4367], ["B", "4c", 0.0306, 0.25, 0.672], ["B", "4c", 0.2183, 0.25, 0.8346]], "relaxed_in": "r²SCAN", "starting_structure": "a calculated one from the Alexandria database"}, "values": {"unscreened_plasma_energy_of_free_electrons_eV": 3.43, "least_unscreened_plasma_energy_over_polarisations_eV": 3.12, "polarisation_of_plasmon_and_onset": "along b", "lowest_plasmon_eV": 19.34, "interband_onset_eV": null, "reflectance_percent": {"450 nm": 45, "550 nm": 55, "633 nm": 63, "650 nm": 63}, "permittivity_at_633_nm": {"ε1": -7.9, "ε2": 19}, "interband_ε2": {"0.5 eV": 40, "0.75 eV": 52, "1 eV": 44, "1.25 eV": 41, "1.5 eV": 31, "2 eV": 18, "3 eV": 8.6, "5 eV": 7.1}, "plasmonic_quality_−ε1/ε2_at_633_nm": 0.42, "colour_CIELAB": {"L*": 80, "a*": 1, "b*": 11, "C*": 11}, "sunlight_absorbed_by_an_opaque_piece_percent": 41, "daylight_through_a_10_nm_film_percent": 30, "width_of_hyperbolic_range_eV": 0.0, "absorption_of_a_small_sphere_in_water_um2_per_um3": {"400 to 700 nm": 22, "700 to 1350 nm": 4.2}, "mean_interband_ε2_from_800_to_2500_nm": 43}, "ground_state": {"method": "r²SCAN", "program": "dft", "energy_above_hull_meV_per_atom": 34, "magnetic_order": "none"}, "notes_on_the_results": {"notes": ["The free electrons' plasma energy is 3.43 eV (3.1 along a, 3.9 along b and 3.2 along c). The plasmon is given for light polarised along b, where the crystal conducts best. That polarisation's ε₁ first rises through zero at 0.59 eV, but with an ε₂ of 43 that is too damped to count as a plasmon. The lowest zero that is sharp, or has little loss, is the plasmon at 19.34 eV.", "Up to 8 eV, the mean ε₂ of the transitions between bands has a local peak of 53 at 0.8 eV. For light polarised along b, the ε₂ of the transitions between bands is already over 1 at 0.3 eV, the lowest energy that is looked at, so no onset is given. A clear window, in which it stays under 1 just above the plasmon, is looked for only where the plasmon lies under 5 eV.", "At 633 nm, depending on the polarisation, it reflects 58% along a, 63% along b and 66% along c, a contrast of 8 points.", "The absorption of a small sphere of it in water has no strong, clear peak between 0.5 and 5 eV, but rises to 57 μm² per μm³ by 5 eV. The sphere's plasmon needs ε₁ near −3.5 and a small ε₂.", "From 5.80 eV to 8 eV, the highest that is looked at, ε₁ is negative for one polarisation and positive for another, and that is the widest of several such stretches. But to count as hyperbolic it has to be larger in size than ε₂ in both, and no such range is 0.05 eV wide. Within that stretch it comes nearest at 7.23 eV, where ε is 0.81 + 5.0i along a, −0.80 + 4.8i along b and −0.34 + 5.4i along c."]}, "run_times": {"this_property": ["r²SCAN single point with independent-particle optics (16 atoms, 360 k-points, 180-point k-mesh for the optics, 168 bands, k·p interpolation between the k-points): 4.7 min on 4 vCPUs (Intel Xeon)."]}}